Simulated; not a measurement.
{"formula": "Y2Zr2O5Se2", "space_group": "I4/mmm", "property": "electronic permittivity and Born charges", "method": {"name": "HSE06 perturbation theory, with the ions held, on the structure from r²SCAN", "program": "dft", "known_error": "In our tests of HSE06 on 19 crystals without moments, the electronic permittivity was typically 2% from the measured one, and at worst 35% too low."}, "notes": ["The indices and the reflectance, at normal incidence, hold well below the gap and above the vibrations, and the polarisability is by Clausius and Mossotti's relation. A single permittivity is a mean over directions, and the single index and the reflectance follow from the mean electronic permittivity. The principal indices are listed lowest first, and the birefringence is their spread.", "Tensors have x along a and y in the plane of a and b, and a Born tensor is that of the atom at its site's listed position, with a row for each direction of the field. An element's sites are numbered in the structure's order.", "The structure's stability wasn't tested in HSE06.", "The remaining notes are on the crystal's structure and ground state.", "The gap in r²SCAN is typically 20 to 30% too narrow, by our tests."], "caution": "Some of these results are doubtful; see the notes after them.", "values": {"electronic_permittivity": 5.13, "refractive_index": 2.26, "principal_refractive_indices": [2.211, 2.291, 2.291], "birefringence": 0.08, "reflectance_below_the_gap": 0.15, "electronic_polarisability_Å3_per_formula_unit": 26.5, "electronic_permittivity_tensor": [[5.25, 0, 0], [0, 5.25, 0], [0, 0, 4.89]], "born_charges_e": [{"site": "Y", "mean": 3.64, "tensor": [[3.98, 0, 0], [0, 3.98, 0], [0, 0, 2.96]]}, {"site": "Zr", "mean": 5.76, "tensor": [[5.21, 0, 0], [0, 5.21, 0], [0, 0, 6.85]]}, {"site": "O1", "mean": -3.14, "tensor": [[-0.97, 0, 0], [0, -0.97, 0], [0, 0, -7.47]]}, {"site": "O2", "mean": -2.82, "tensor": [[-1.92, 0, 0], [0, -4.38, 0], [0, 0, -2.15]]}, {"site": "Se", "mean": -2.19, "tensor": [[-2.4, 0, 0], [0, -2.4, 0], [0, 0, -1.76]]}]}, "structure": {"cell": {"a": 3.957, "c": 24.482}, "sites": [["Y", "4e", 0, 0, 0.3334], ["Zr", "4e", 0, 0, 0.08], ["O", "2a", 0, 0, 0], ["O", "8g", 0, 0.5, 0.1044], ["Se", "4e", 0, 0, 0.2069]], "relaxed_in": "r²SCAN", "starting_structure": "a calculated one from the Alexandria database"}, "ground_state": {"method": "r²SCAN", "program": "dft", "energy_above_hull_meV_per_atom": 43, "magnetic_order": "none"}, "notes_on_the_results": {"notes": ["Those differ slightly, which adds to the error of any difference between the runs, and can by itself fail a check.", "The field's k-mesh was a little too coarse. So HSE06's response is corrected by two thirds of the change that r²SCAN shows from that mesh to a converged one, since HSE06's electronic permittivity changed by about that share in our tests. Uncorrected, the mean electronic permittivity is 5.06."]}, "run_times": {"this_property": ["HSE06 single point (11 atoms, 25 k-points): 10 s on 16 vCPUs (AMD EPYC).", "HSE06 DFPT permittivity and Born charges with their ground state (11 atoms, 25 k-points): 5.8 min on 16 vCPUs (AMD EPYC).", "r²SCAN DFPT permittivity and Born charges with their ground state (11 atoms, 25 k-points): 55 s on 4 vCPUs (AMD EPYC).", "r²SCAN DFPT permittivity and Born charges with their ground state (11 atoms, 100 k-points, further k-points of its own for the field's response): 17 s on 16 vCPUs (AMD EPYC).", "Together these used 1.7 vCPU-hours."]}}